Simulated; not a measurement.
{"formula": "Cu2HfSeS2", "space_group": "C2/m", "property": "band gap under pressure", "method": {"name": "r²SCAN, from cells of slightly less and more volume with the shape and atoms relaxed, at 0 K", "program": "dft", "known_error": "In our tests of r²SCAN on nine mostly stiff crystals without moments, the gap's dE/d ln V was on average 1.0 eV from the measured one and its dE/dP 7 meV per GPa, though a soft crystal's error per GPa can be many times that."}, "notes": ["The slopes leave out spin–orbit coupling, which can change them.", "The remaining notes are on the crystal's structure and ground state.", "r²SCAN puts Cu's and Ag's filled d levels too high, so such a compound's gap is typically 0.6 to 1.1 eV too narrow, and can close."], "caution": "Some of these results are doubtful; see the notes after them.", "values": {"gap_slope_with_pressure_meV_per_GPa": -58.7, "gap_slope_with_log_volume_eV": 2.69, "least_direct_gap_slope_with_log_volume_eV": 0.54, "hydrostatic_bulk_modulus_GPa": 45.9}, "structure": {"cell": {"a": 18.718, "b": 3.78, "c": 6.798, "beta": 97.67}, "sites": [["Cu", "4i", 0.0428, 0, 0.1708], ["Cu", "4i", 0.294, 0, 0.5576], ["Hf", "4i", 0.3556, 0, 0.9584], ["Se", "4i", 0.2466, 0, 0.215], ["S", "4i", 0.0828, 0, 0.8499], ["S", "4i", 0.4147, 0, 0.6624]], "relaxed_in": "r²SCAN", "starting_structure": "a calculated one from the Open Quantum Materials Database"}, "ground_state": {"method": "r²SCAN", "program": "dft", "energy_above_hull_meV_per_atom": 18, "band_gap_eV": 0.92, "band_gap_with_spin_orbit_eV": 0.9, "magnetic_order": "none"}, "notes_on_the_results": {"notes": ["With 2% less and more volume (steps of 0.02 in ln V), and the shape and atoms relaxed, the pressure changes by +0.97 and −0.86 GPa, which is a bulk modulus of 45.9 GPa. Each 1% of volume changes a by 0.25%, b by 0.17% and c by 0.65%, and the angles too.", "The r²SCAN gap changes by −52 meV when squeezed and by +56 meV when stretched, so dE/d ln V is 2.69 eV and dE/dP is −58.7 meV per GPa.", "The least direct gap changes by −9 meV when squeezed and by +13 meV when stretched, so its dE/d ln V is 0.54 eV and its dE/dP is −11.9 meV per GPa.", "A slope of under 1 eV in the volume is within the method's error, so even its sign is unsure."]}, "run_times": {"this_property": ["r²SCAN relaxation in a fixed cell, 7 runs (12 atoms, 160 k-points): from 17 s (4 steps) to 29 s (6 steps) on 16 vCPUs (AMD EPYC), summing to 2.6 min.", "r²SCAN single point with band energies, 3 runs (12 atoms, 135 k-points): from 9 s (bands at 47 k-points) to 11 s (bands at 43 k-points) on 16 vCPUs (AMD EPYC), summing to 30 s.", "Together these used 49 vCPU-minutes."]}}